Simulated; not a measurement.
{"material": "amorphous In₇₈Al₁₃Si₉ oxide", "nominal_atomic_percent": {"Al": 5.11, "In": 30.65, "O": 60.71, "Si": 3.54}, "how_its_cells_were_made": "The learned potential PET-MAD-S 1.6 cooled 6 melts of about 100 atoms (starting temperature 3100 to 3500 K) at 69 to 77 K/ps, with its pressure corrected to DFT's, to 45% of their starting temperature, and then to 300 K in a few ps. VASP, in r²SCAN+rVV10 without spin, then relaxed each glass's atoms and volume at 0 K. Springs kept the hot anions from pairing. So fast a quench leaves more disorder than a real glass has, and the composition may really crystallise or unmix.", "cells": 6, "density": {"method": "The volume that VASP's r²SCAN+rVV10 gave after the learned potential's quench.", "known_error": "It was 4% from the measured density (root mean square) in 45 oxide glasses and dense films.", "g_per_cm3": 6.06}, "thermal_conductivity": {"method": "Calculated by the harmonic theory of Allen and Feldman, in r²SCAN+rVV10 without spin, by our plane-wave PAW DFT code. That relaxed each cell's atoms again at its volume, to 0.003 eV/Å, and found its force constants by perturbation theory, at 500 eV and Γ. They were interpolated to 4×4×4 wavevectors, with the long-ranged forces of the Born charges. A mode's diffusivity sums its couplings to the others by the heat flux, and we gave that sum's delta function a Gaussian's standard deviation of 1.1 meV, which is four spacings of the lower half of the modes. The modes have Bose–Einstein statistics, and the structure is frozen at every temperature. Anharmonicity, the long free paths of sound waves, any electrons' heat and a film's interfaces are left out.", "known_error": "It usually reads low, and it failed its check on films. For about 55 bulk oxide glasses at room temperature, it gave a median 0.8 of the measured value, and 0.65 to 1.1 for eight in ten. About a quarter of those were measured as diffusivities, which we multiplied by our own heat capacities. For 19 oxide and nitride films the median was 0.8 too, but that range was 0.5 to 1.6, and it predicted the changes between one laboratory's films no better than assuming none. In–Zn and In–Ga–Zn oxides read 0.45 to 0.75, and no oxide of Hf or Zr could be checked. Other temperatures are nearly unchecked, and the cold values can be much lower still, as Si₃N₄'s was at 100 K.", "numerical_tests": "In tests on three to fourteen oxide cells each, other k-points, a higher cutoff or HSE06 moved the value at 300 K by under 2%. Twice the atoms moved Al₂O₃'s by 2%, and SiO₂'s by −1 ± 8%. VASP's force constants, with our own sum, agreed within 3% in two cells.", "at_300_k_w_per_m_k": 0.725, "its_standard_error_over_the_cells": 0.009, "by_cell_at_300_k_w_per_m_k": {"1": 0.731, "2": 0.689, "3": 0.749, "4": 0.743, "5": 0.71, "6": 0.73}, "thermal_diffusivity_at_300_k_mm2_per_s": 0.301, "by_temperature_w_per_m_k": {"100 K": 0.414, "150 K": 0.54, "200 K": 0.626, "250 K": 0.685, "300 K": 0.725, "400 K": 0.775, "500 K": 0.801, "600 K": 0.817}}, "minimum_thermal_conductivity": {"method": "Cahill and Pohl's formula, for comparison, with the speeds of sound from Voigt's averages of VASP's r²SCAN+rVV10 elastic constants. For those a learned potential proposed how the ions follow a strain.", "known_error": "For about 75 oxides and nitrides, the value at 300 K was a median 1.0 times the measured one, and 0.7 to 1.6 for eight in ten. Such cells' Young's moduli average about a fifth under the measured ones, so the speeds are probably a tenth low.", "longitudinal_and_transverse_speeds_km_per_s": [5.11, 2.57], "at_300_k_w_per_m_k": 0.92, "at_high_temperature_w_per_m_k": 1.0}, "thermodynamics": {"method": "Our harmonic sums over the same r²SCAN+rVV10 modes of our DFT code, at constant volume.", "known_error": "They weren't checked against measurements. They leave out anharmonicity, expansion, the glass transition and the configurational entropy.", "heat_capacity_j_per_g_k": {"100 K": 0.174, "150 K": 0.254, "200 K": 0.316, "250 K": 0.363, "300 K": 0.398, "400 K": 0.443, "500 K": 0.469, "600 K": 0.485}, "vibrational_entropy_at_300_k_j_per_k_and_mole_of_atoms": 20.6, "zero_point_energy_mev_per_atom": 68.3}, "vibrations": {"method": "Our sums over the same harmonic r²SCAN+rVV10 modes and Allen–Feldman diffusivities of our DFT code, with the cells pooled. A participation ratio is 1 where all atoms share a mode's energy equally.", "known_error": "They weren't checked against measurements. In four cells of various glasses, VASP's wavenumbers agreed within about 5 cm⁻¹ (root mean square). So small a cell describes the lowest band poorly, and overstates a localised mode's participation ratio.", "columns": ["per cent of the modes", "their mean diffusivity in mm²/s", "per cent of the conductivity at 300 K", "their mean participation ratio at Γ", "per cent of the infrared intensity at Γ, by the Born charges of every cell"], "by_wavenumber_per_cm": {"0 to 100": [10.7, 0.531, 24.8, 0.24, 1.4], "100 to 200": [20.4, 0.393, 33.8, 0.32, 6.8], "200 to 300": [14.6, 0.237, 13.6, 0.35, 11.9], "300 to 400": [13.0, 0.215, 9.8, 0.3, 15.1], "400 to 500": [12.8, 0.226, 8.7, 0.29, 21.2], "500 to 600": [12.0, 0.212, 6.5, 0.24, 14.9], "600 to 700": [7.5, 0.131, 2.1, 0.13, 8.3], "700 to 800": [3.6, 0.056, 0.3, 0.06, 4.6], "800 to 900": [3.1, 0.06, 0.2, 0.05, 8.1], "900 to 1000": [2.1, 0.064, 0.1, 0.05, 6.1], "1000 to 1100": [0.4, 0.025, 0.0, 0.03, 1.3], "1100 to 1200": [0.1, 0.017, 0.0, 0.01, 0.3]}}, "dielectric_response": {"method": "Perturbation theory in r²SCAN+rVV10 by our DFT code, on a shifted 2×2×2 mesh, with the ions' part from the harmonic modes at Γ. One soft mode can dominate that part in a cell, so these are medians over every cell.", "known_error": "These weren't themselves checked against measurements. In 356 oxide cells both constants were a median 2% above those of a method in VASP, whose static constant erred by about 25% against measured oxides. That one was 1.6 to 1.8 times too high for five of nine films with much La or Zr, and only 0.4 to 0.6 of the four highest measured constants, those of Nb₂O₅, SrTa₂O₆, LaLuO₃ and a bismuth borate.", "electronic_dielectric_constant": 3.99, "static_dielectric_constant": 14.6, "mean_born_charges_e": {"Al": 2.75, "In": 3.23, "O": -2.06, "Si": 3.3}}, "run_times": ["r²SCAN+rVV10 relaxation, perturbation theory with a field and Allen–Feldman sums in our DFT code, 6 runs (99 to 102 atoms): 546 to 662 s each on 16 vCPUs (AMD EPYC)."]}